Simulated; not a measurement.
{"formula": "Sc4CoPt2", "space_group": "R-3m", "property": "orbital make-up of the electronic states", "method": {"name": "r²SCAN, with Löwdin's projections of the states", "program": "our DFT code", "known_error": "In our tests on 61 crystals, our DFT code and VASP agreed within 0.05 eV on a centre and 1 point on a share nine times in ten, but another choice of orbitals often changes a share by 10 to 60% of itself, and typically moves a centre by 0.1 eV, or by 0.3 for an early metal's d and 0.7 for a metal's p."}, "notes": ["Our DFT code projects the states on free atoms' orbitals, made orthogonal by Löwdin's method, and our own script averages over energy, so counts and shares are approximate.", "A shell's centre is the mean energy of the middle 80% of its filled states, over all its element's atoms, and its marks are the means around their 10% and 90% points. Its count includes its share of the bonds, so a formally empty shell has one too.", "Energies are from the Fermi level, and states are counted down to −12 eV, or −17 for Sc 3d. A shell may have gaps between its marks, so its centre is a mean and needn't be a level. Weight in a distant band can pull a mark far out, and the centre too.", "Densities of states are of both spins, and are converged to about 5%, except beside narrow peaks and in dips. Those at the Fermi level are averaged over about 0.1 eV, so beside a steep edge they take in its tail.", "The rest of the states lies in shells that aren't named, such as most elements' outer s, or in no orbital, as between the atoms. Most metals' empty p shells aren't projected on, so their neighbours' counts and shares take in part of that weight.", "The d shell of Sc is wide enough to take in part of the neighbours' states, so its weight in the filled states and at the Fermi level can be too high.", "These states are calculated without spin–orbit coupling, which would split Pt 5d.", "The remaining notes are on the crystal's structure and ground state.", "r²SCAN puts the magnetic metals Cr, Fe and Co too low in energy beside many of their compounds, so one that has been made can seem unstable, most of all where that element is among its competing phases.", "r²SCAN can give a metal moments that are too large, or that the real one lacks, and can choose the wrong order."], "structure": {"cell": {"a": 4.548, "c": 22.213}, "sites": [["Sc", "6c", 0, 0, 0.125], ["Sc", "6c", 0, 0, 0.3759], ["Co", "3a", 0, 0, 0], ["Pt", "6c", 0, 0, 0.2516]], "relaxed_in": "r²SCAN", "starting_structure": "a calculated one from the Alexandria database"}, "values": {"filled_shells": {"Sc 3d": {"electrons_per_atom": 1.8, "centre_eV": -2.2, "lower_mark_eV": -4.5, "upper_mark_eV": -0.4}, "Co 3d": {"electrons_per_atom": 7.9, "centre_eV": -1.8, "lower_mark_eV": -3.1, "upper_mark_eV": -1.0}, "Pt 5d": {"electrons_per_atom": 8.9, "centre_eV": -4.07, "lower_mark_eV": -4.5, "upper_mark_eV": -3.3}}, "states_at_the_fermi_level_per_eV_per_atom": 0.43, "mean_states_per_eV_per_atom_in_ranges_from_the_fermi_level": {"−1.5 to 0 eV": 0.8, "−0.3 to 0 eV": 0.5, "0 to 0.3 eV": 0.42, "0 to 1.5 eV": 0.88}, "shares_at_the_fermi_level_percent": {"Sc 3d": 50, "Co 3d": 6, "Pt 5d": 4, "the rest": 39}, "states_at_the_fermi_level_per_eV_per_atom_of_its_element": {"Sc 3d": 0.38, "Co 3d": 0.18, "Pt 5d": 0.067}}, "ground_state": {"method": "r²SCAN", "program": "our DFT code", "energy_above_hull_meV_per_atom": 27, "magnetic_order": "antiferromagnetic"}, "notes_on_the_results": {"notes": ["Within 1.5 eV of the Fermi level the density of states, per eV and atom and averaged over about 0.1 eV, is highest (1.84) at −1.30 eV. It stays above half of that from −1.43 to −1.18 eV. Within 1.5 eV of the Fermi level it is lowest (0.28) at −1.05 eV."]}, "run_times": {"this_property": ["Our DFT code, r²SCAN single point with density of states (14 atoms, 200 k-points, 1,215-point k-mesh for the density of states, spin-polarised): 1.8 min on 16 vCPUs (AMD EPYC)."]}}